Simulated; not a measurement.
{"formula": "Sr4SnTe5", "space_group": "I4", "property": "band gap under pressure", "method": {"name": "r²SCAN+rVV10, from cells of slightly less and more volume with the shape and atoms relaxed, at 0 K", "program": "dft", "known_error": "In our tests of r²SCAN on nine mostly stiff crystals without moments, the gap's dE/d ln V was on average 1.0 eV from the measured one and its dE/dP 7 meV per GPa, though a soft crystal's error per GPa can be many times that."}, "notes": ["The slopes leave out spin–orbit coupling, which can change them.", "The remaining notes are on the crystal's structure and ground state.", "The gap in r²SCAN+rVV10 is typically 20 to 30% too narrow, by our tests."], "structure": {"cell": {"a": 10.467, "c": 6.631}, "sites": [["Sr", "8c", 0.0996, 0.3, 0], ["Sn", "2a", 0, 0, 0.4781], ["Te", "2a", 0, 0, 0.0229], ["Te", "8c", 0.0982, 0.2948, 0.4993]], "relaxed_in": "r²SCAN+rVV10", "starting_structure": "a guess, made by putting other elements into a known structure and scaling its cell"}, "values": {"gap_slope_with_pressure_meV_per_GPa": -111, "gap_slope_with_log_volume_eV": 3.97, "least_direct_gap_slope_with_log_volume_eV": 3.83, "hydrostatic_bulk_modulus_GPa": 35.8}, "ground_state": {"method": "r²SCAN+rVV10", "program": "dft", "energy_above_hull_meV_per_atom": 23, "band_gap_eV": 1.92, "band_gap_with_spin_orbit_eV": 1.84, "magnetic_order": "none"}, "notes_on_the_results": {"notes": ["With 2% less and more volume (steps of 0.02 in ln V), and the shape and atoms relaxed, the pressure changes by +0.75 and −0.69 GPa, which is a bulk modulus of 35.8 GPa. Each 1% of volume changes a by 0.32% and c by 0.36%.", "The r²SCAN+rVV10 gap changes by −83 meV when squeezed and by +76 meV when stretched, so dE/d ln V is 3.97 eV and dE/dP is −110.8 meV per GPa.", "The least direct gap changes by −80 meV when squeezed and by +73 meV when stretched, so its dE/d ln V is 3.83 eV and its dE/dP is −107.0 meV per GPa."]}, "run_times": {"this_property": ["r²SCAN+rVV10 relaxation in a fixed cell, 5 runs (10 atoms, 108 k-points): from 9 s to 26 s (both of those: 3 steps) on 16 vCPUs, summing to 87 s.", "r²SCAN+rVV10 single point with band energies, 3 runs (10 atoms, 32 k-points, bands at 20 k-points): 15 to 16 s each on 4 vCPUs (AMD EPYC), summing to 46 s.", "Together these used 26 vCPU-minutes."]}}